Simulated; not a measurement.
{"formula": "MgZn3S4", "space_group": "Pm", "property": "spin–orbit splittings at the band edges", "method": {"name": "r²SCAN with spin–orbit coupling", "program": "dft", "known_error": "In our tests on 11 semiconductors with no atom heavier than tellurium, r²SCAN's split-off energies were typically 5% under the measured ones (in Carrier and Wei, arXiv:cond-mat/0403409), while its gaps are usually too narrow, and its spin splittings have had only one test against measurement (Sakano et al., arXiv:1205.3005)."}, "notes": ["The bands, and so the gap, were made self-consistent with spin–orbit coupling, with no atom moved.", "The remaining notes are on the crystal's structure and ground state.", "The gap in r²SCAN is typically 20 to 30% too narrow, by our tests."], "structure": {"cell": {"a": 6.308, "b": 3.856, "c": 6.694, "beta": 90.03}, "sites": [["Mg", "1a", 0, 0, 0], ["Zn", "1a", 0.4992, 0, 0.6632], ["Zn", "1b", 0.4993, 0.5, 0.17], ["Zn", "1b", 1, 0.5, 0.5004], ["S", "1a", 0.1276, 0, 0.6577], ["S", "1a", 0.6125, 0, 0.9988], ["S", "1b", 0.1301, 0.5, 0.1768], ["S", "1b", 0.6271, 0.5, 0.5006]], "relaxed_in": "r²SCAN", "starting_structure": "a calculated one from the Alexandria database"}, "values": {"r²SCAN_gap_without_the_coupling_eV": 2.94, "r²SCAN_gap_with_the_coupling_eV": 2.93, "valence_top_at": "Γ", "conduction_bottom_at": "Γ", "valence_split_off_energy_eV": 0.06, "valence_spin_splitting_meV": 0, "valence_spin_splitting_coefficient_α_eV_Å": "under 0.05", "conduction_spin_splitting_meV": 0, "conduction_spin_splitting_coefficient_α_eV_Å": "under 0.05"}, "measured": ["Measured on Zn0.75Mg0.25S (alloy, P63mc): band gap 3.95 eV (film, 300 K, optical transmission)."], "ground_state": {"method": "r²SCAN", "program": "dft", "energy_above_hull_meV_per_atom": 19, "magnetic_order": "none"}, "notes_on_the_results": {"notes": ["Without the coupling, the valence edge at Γ has three levels within 62 meV. With it, the second pair of levels there lies 26 meV lower than the first, and the third 92 meV lower. That fits one threefold level which the crystal field has split, with a split-off energy of 60 meV, though the levels' orbitals weren't examined.", "Without the coupling, the conduction edge isn't a threefold level that lies clear of the other bands, so it gets no split-off energy.", "Spins at the valence edge: the band's two branches lie within 1 meV of each other. Near Γ they have no splitting that is linear in k, or one with a coefficient under 0.05 eV Å.", "Spins at the conduction edge: the band's two branches lie within 1 meV of each other. Near Γ they have no splitting that is linear in k, or one with a coefficient under 0.05 eV Å."]}, "run_times": {"this_property": ["r²SCAN+SOC single point with band energies (8 atoms, 54 k-points, with a search for the band edges over many further k-points): 19 s on 16 vCPUs (AMD EPYC)."]}}